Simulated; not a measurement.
{"formula": "CdAlCl4", "space_group": "P-1", "property": "lattice thermal conductivity", "of": {"temperature_K": 600}, "method": {"name": "the phonons' Boltzmann equation with three-phonon, four-phonon and isotope scattering, and wave-like tunnelling between branches, on forces from r²SCAN+rVV10", "program": "The DFT code, phono3py 4.13 and FourPhonon 1.3, with our own scripts for the force constants", "known_error": "In our tests near 300 K, some in PBEsol, crystals that were too anharmonic for this method or had imaginary modes came out at 0.3 to 4 times the measured value."}, "notes": ["The crystal is taken as perfectly ordered, and any mixing of its elements on one kind of site, as in a solid solution, would usually lower the conductivity, and greatly if their masses differ widely.", "An element's sites are numbered in the order in which the structure lists them.", "Wavevectors q are in the reciprocal axes of the conventional cell.", "The remaining notes are on the crystal's structure and ground state.", "The gap of a halide in r²SCAN+rVV10 is typically 25 to 35% too narrow, by our tests."], "caution": "Some of these results are doubtful; see the notes after them.", "structure": {"cell": {"a": 6.383, "b": 6.413, "c": 9.267, "alpha": 76.61, "beta": 83.77, "gamma": 60.19}, "sites": [["Cd", "2i", 0.0101, 0.0444, 0.356], ["Al", "2i", 0.3345, 0.4158, 0.2578], ["Cl", "2i", 0.028, 0.7682, 0.1715], ["Cl", "2i", 0.3171, 0.1411, 0.1688], ["Cl", "2i", 0.3334, 0.3343, 0.4923], ["Cl", "2i", 0.3417, 0.5701, 0.8249]], "relaxed_in": "r²SCAN+rVV10", "starting_structure": "a calculated one from the Materials Project"}, "values": {"conductivity_W_per_m_K": null}, "ground_state": {"method": "r²SCAN+rVV10", "program": "dft", "energy_above_hull_meV_per_atom": 12, "magnetic_order": "none"}, "notes_on_the_results": {"notes": ["The conductivity isn't settled, since at 600 K the calculated widths of its phonons are on average 19.3% of their frequencies, counting none as over 100%, and we trust this perturbation theory only up to 8%. Without four-phonon scattering, whose calculated rates are unsure once they are so high, the mean width would be 8.4%. The fitted force constants give no imaginary phonon.", "Much of the heat would pass by tunnelling between modes, which this method overestimates in a crystal of weakly bound layers, chains or molecules. The solution itself came to 0.30 W/(m K), as a mean over directions. That and the figures below may be far off, and count as no values. In our tests, crystals that were too anharmonic mostly came out at 0.4 to 0.9 times their measured conductivities, but CuI at 4 times. The force constants were fitted to the forces in 142 randomly displaced supercells, with Born charges found by perturbation theory with r²SCAN.", "By direction, the solution came to 0.29 W/(m K) along a, 0.30 along b and 0.29 along c, and its principal values are 0.28, 0.29 and 0.31. The lowest lies 39° from c. The lowest isn't settled, since much of it is tunnelling between modes, which this method overestimates across weakly bound layers or chains.", "The heat capacity is 1.51 MJ/(m³ K). In displacements as large as classical thermal motion's, the cubic forces are 29% of the harmonic ones. The strongest bonds set that figure, which says little of a loosely held atom. Over all the modes, most of which carry little heat, the phonons' widths are on average 19.3% of their frequencies, and would be 8.4% without four-phonon scattering. Four-phonon collisions make 51% of the scattering of those that carry the heat.", "Half of the heat is carried by phonons below 23 cm⁻¹, and nine tenths below 187, in a spectrum that reaches 535 and whose widest gap runs from 343 to 461. Half is carried by free paths of over 1.7 nm, in modes that hold 0.87% of the heat capacity. Half is carried by phonons that are faster than 1.3 km/s, and half by those that live longer than 1.3 ps. These medians follow whichever modes still carry the heat, so more scattering can raise them.", "By frequency, in steps of 50 cm⁻¹ from zero, the shares of the heat are 78, 10, 1, 2, 1, 0, 0, 0, 0 and 7%, with 1% above 500. By branch, counted from the lowest at each wavevector, the first 6 carry 21, 29, 13, 5, 10 and 1%, and the other 30 together 21%.", "These are the 8 modes with the largest shares of the heat on this mesh of 693 wavevectors, each with its number of equivalent wavevectors, its frequency, speed and lifetime, and their joint share: branch 2 at q = (1/11, 1/9, 0), ×2, 11 cm⁻¹, 1.6 km/s, 13 ps, 2.9%; branch 2 at q = (1/11, 0, 0), ×2, 9 cm⁻¹, 1.7 km/s, 13 ps, 2.8%; branch 3 at q = (0, 1/9, 0), ×2, 18 cm⁻¹, 2.6 km/s, 4.0 ps, 2.1%; branch 2 at q = (0, 0, 1/7), ×2, 7 cm⁻¹, 1.3 km/s, 17 ps, 2.0%; branch 1 at q = (1/11, 1/9, 0), ×2, 8 cm⁻¹, 1.6 km/s, 8.5 ps, 1.8%; branch 3 at q = (0, 0, 1/7), ×2, 15 cm⁻¹, 2.7 km/s, 3.2 ps, 1.7%; branch 2 at q = (0, 1/9, 0), ×2, 11 cm⁻¹, 1.6 km/s, 7.9 ps, 1.7%; branch 1 at q = (0, 0, 1/7), ×2, 6 cm⁻¹, 1.3 km/s, 12 ps, 1.4%. The modes nearest Γ also stand for the longer waves that the mesh misses, so their shares, and those of the lowest frequencies, depend on the mesh. The four-phonon rates are sampled at random, so the lifetime and share of a mode that is scattered mostly that way can be far off.", "It would be 53% higher without four-phonon scattering, the same with one isotope of each element, and the same by relaxation times. Tunnelling between modes gives 71% of it, or 0.21 W/(m K), which is left out of the shares of the heat above. Our own correction for the longest sound waves, which phono3py's mesh samples poorly, gives 4% of the conductivity. In grains of 100 nm, whose walls scatter every phonon, it is 0.29 W/(m K), or 97% as much. That includes 0.21 W/(m K) of tunnelling, which was calculated again with the walls' scattering added to the modes' widths. Of the heat in those grains, tunnelling aside, half is carried below 24 cm⁻¹ and nine tenths below 195, and the lowest three branches carry 62%. Tunnelling isn't calculated again for the mean values without four-phonon scattering and with one isotope of each element, but is held at 0.21 W/(m K).", "By the fitted force constants, the lowest optical mode at Γ is 24 cm⁻¹, moving the atoms mostly along a, with 73% of its kinetic energy on Cd and 22% on Cl; and the lowest mode of the waves that double the cell, at q = (0, 0, 1/2), is 18 cm⁻¹, with 65% of its kinetic energy on Cd and 29% on Cl (10% on Cl2). Under 40 cm⁻¹ the fit can be off by tens of cm⁻¹, and can hide a weak instability. A mode can be low because its atoms are heavy, so these shares needn't show which atom is held most loosely.", "At 600 K its phonons are strongly damped. Heat then also shifts their frequencies, which is left out, and can change the value by a third or more.", "A separate calculation of its harmonic spectrum, by frozen waves, found no imaginary mode at its own wavevectors."]}, "run_times": {"this_property": ["Drawing of randomly displaced supercells: 2 s on 4 vCPUs (AMD EPYC).", "r²SCAN+rVV10 single point, 114 runs: from 5 s (60 atoms, 2 k-points) to 15 s (60 atoms, 4 k-points) on 16 vCPUs (AMD EPYC), summing to 17 min.", "r²SCAN+rVV10 single point, 32 runs: from 10 s (36 atoms, 2 k-points) to 22 s (48 atoms, 2 k-points) on 4 vCPUs (AMD EPYC), summing to 8.6 min.", "r²SCAN DFPT permittivity and Born charges with their ground state (12 atoms, 32 k-points, further k-points of its own for the field's response): 12 s on 16 vCPUs (AMD EPYC).", "phono3py and FourPhonon, phonon Boltzmann transport with three-phonon scattering and randomly sampled four-phonon processes, after a fit of force constants to given forces (12 atoms, 693 three-phonon q-points): 7.7 min on 16 vCPUs (AMD EPYC).", "Together these used 7.2 vCPU-hours."]}}